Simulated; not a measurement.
{"material": "amorphous SiO₂/largely crystalline HfO₂ with an oxide layer of 75% Al and 25% Sn", "family": "dipole layers between amorphous silica and largely crystalline hafnia", "design": {"dopant": "Sn", "codopant": "Al", "share": 75}, "added_cations_1e14_per_cm2": {"Al": 5.44, "Sn": 1.81}, "method": "Learned potentials made this structure. NEP89 quenched the two films, and PET-MAD relaxed them, and then, with every mass set to 25 u, melted the middle of the stack at 5000 K, held it at 3200 K for 4.5 ps, cooled it to 1400 K in 9 ps and then to 100 K, and relaxed it. r²SCAN at 500 eV (PAW, Γ point, dipole correction) then relaxed it for up to 12 steps, towards 0.12 eV/Å. Atoms tagged 0 stayed where the potentials put them, and those tagged 2 moved as one body. The undoped stacks' and crystalline oxides' values were calculated beforehand in the DFT code, with the same PAW files. A threshold shift is the vacuum step of a blank, which is the same stack with a layer of HfO₂, less this stack's.", "check_against_measurements": "This method missed its check: for six elements, differences between mean shifts were 0.32 V off, where 0.25 was allowed and predicting no change gives 0.44. That supports a large change's direction, and not its size. The other quantities are unchecked. Measured with Al alone, in other stacks: +40 mV for each 10¹⁴/cm² (Suarez-Segovia et al., IEEE Electron Device Letters), and +0.12 V for 0.56 nm of its oxide (Zheng et al., IEEE Transactions on Electron Devices, 2022). No measured shift was compared for Sn.", "limits": "There is no silicon channel, gate metal or fixed charge, and the layer was put at the interface by hand. The potentials have no explicit long-range electrostatics. PET-MAD's energies favour large dipoles more than r²SCAN's do, so it probably exaggerates differences between layers. The slab's free faces can set its gap. The melt's height is fixed by an assumed volume for each oxide, which the added thickness mostly repeats.", "note": "This is one small glass. Its step scatters from glass to glass by 0.6 to 1.2 V, depending on the layer, so only the mean of many is a prediction. A state's shares are as the DFT code divides it among the atoms, and another division would give other shares.", "zero_of_the_shifts": "The blank only adds HfO₂ to HfO₂, which should shift nothing, yet its vacuum step lies 0.26 ± 0.05 V from that of the stack with no layer, for an unknown cause. So the zero of these shifts is unsure by about that much, and those from the blank were mostly more negative than the measured ones. This layer's mean shift is negative from the blank and positive from the stack with no layer, so the calculation doesn't show which way it moves a threshold.", "threshold_shift_of_all_cells_V": {"mean": -0.05, "standard_error": 0.076, "cells": 117, "mean_from_the_stack_with_no_layer": 0.253}, "r2SCAN": {"vacuum_step_hafnia_less_silica_eV": -1.601, "slab_gap_eV": 4.137, "highest_filled_state_shares": {"Si": 0.0, "O": 0.96, "Hf": 0.04, "Al": 0.0, "Sn": 0.0}, "lowest_empty_state_shares": {"Si": 0.0, "O": 0.57, "Hf": 0.13, "Al": 0.04, "Sn": 0.26}, "threshold_shift_V": -0.015, "largest_force_left_eV_per_angstrom": 0.116, "dopants": {"Al": {"effective_coordination_number": 4.06, "oxygen_bond_angstrom": 1.777, "share_of_its_oxygens_on_Si": 0.05, "share_of_its_oxygens_on_Hf": 0.71}, "Sn": {"effective_coordination_number": 4.52, "oxygen_bond_angstrom": 2.007, "share_of_its_oxygens_on_Si": 0.1, "share_of_its_oxygens_on_Hf": 0.5}}, "Si_O_Si_bridges": 47, "oxygens_on_one_Si": 2, "O_O_bonds": 0}, "structure_from_the_learned_potentials": {"cell_angstrom": [10.5, 10.5, 29.0], "elements": "Si O Si O O O O O O Si O O O O Si Si O Si O Si O O O O Si O Si Si O O Si O O Si Si Si O O O Si O Si O O O Si Si Si Si O O O O O O O O O O O Si Si O O Si O O Si O O O O Hf O O O O O O O O O O O Hf Hf Hf O Hf O O O O O Hf Hf O O Hf O Hf O O O Hf O O O O Hf Hf O O Hf O O O O Hf Hf O O Hf Hf O O Hf O O Hf O O O Hf Hf O O O Hf O Hf O Hf O Al Al O O O O Al Sn O O O O Al O Sn Al O O O Al O", "tags": "111010101100101011100001100001100000100110101101111001101110001000011100111121222112111212221112212122221211222122212111211211122111122112212222111111111111111111111", "positions_angstrom": [[5.076, 9.663, 11.693], [0.029, 0.806, 10.405], [2.34, 8.714, 11.653], [9.895, 1.526, 6.343], [5.8, 3.158, 12.474], [2.95, 8.216, 5.62], [3.776, 8.955, 12.418], [3.954, 6.67, 9.045], [8.26, 3.024, 13.065], [0.128, 0.428, 11.982], [7.539, 0.433, 5.574], [5.524, 9.154, 5.545], [1.546, 7.294, 11.824], [8.316, 4.594, 7.986], [7.942, 9.484, 11.671], [4.426, 3.384, 8.868], [3.242, 2.485, 12.719], [7.224, 4.591, 9.176], [1.418, 4.352, 12.898], [0.412, 2.685, 6.885], [1.203, 8.597, 7.532], [1.874, 0.763, 8.51], [1.94, 2.366, 6.469], [7.383, 6.087, 9.831], [8.173, 6.343, 11.241], [10.326, 4.081, 6.32], [7.068, 9.426, 6.016], [8.041, 10.284, 8.615], [0.317, 2.795, 8.514], [5.243, 8.824, 10.287], [1.714, 2.881, 12.297], [9.375, 7.399, 7.566], [2.1, 6.208, 7.115], [9.219, 7.242, 5.948], [4.06, 9.236, 6.275], [2.875, 1.327, 7.32], [6.387, 1.636, 14.851], [3.12, 4.274, 8.54], [8.546, 5.795, 5.623], [7.262, 3.761, 12.061], [6.516, 9.625, 12.449], [1.636, 7.568, 6.342], [8.194, 7.898, 11.638], [5.764, 4.244, 8.515], [7.507, 3.566, 10.437], [4.58, 2.324, 11.827], [8.265, 1.59, 6.451], [4.07, 8.293, 9.289], [0.547, 6.739, 10.65], [4.418, 3.017, 10.4], [7.75, 10.118, 10.181], [0.289, 7.352, 5.415], [3.415, 0.221, 6.276], [9.757, 5.92, 11.166], [2.714, 8.806, 10.058], [9.588, 9.929, 8.279], [7.409, 5.383, 12.307], [4.783, 0.742, 11.539], [9.188, 10.268, 12.396], [7.849, 1.303, 8.03], [10.303, 8.498, 8.329], [2.657, 5.803, 8.589], [1.427, 5.874, 9.628], [7.112, 9.356, 7.648], [8.732, 4.411, 6.442], [4.313, 8.902, 7.826], [8.168, 8.371, 5.414], [1.009, 1.759, 9.534], [1.707, 2.711, 10.661], [10.474, 8.057, 9.868], [4.19, 2.051, 7.966], [7.878, 3.098, 5.949], [6.092, 1.968, 19.356], [3.289, 4.665, 15.524], [0.711, 5.768, 19.941], [2.716, 0.113, 18.178], [0.758, 4.14, 23.585], [2.584, 3.097, 17.805], [4.259, 4.14, 23.585], [0.759, 9.389, 23.586], [9.511, 1.731, 21.576], [4.37, 0.557, 20.001], [10.128, 2.811, 17.768], [7.759, 9.388, 23.585], [4.961, 0.854, 15.845], [2.45, 8.794, 15.641], [5.884, 7.252, 19.475], [4.26, 9.388, 23.585], [2.454, 7.151, 19.425], [6.01, 9.706, 21.766], [6.008, 1.733, 21.576], [9.51, 9.705, 21.765], [7.808, 8.236, 19.275], [2.475, 7.298, 14.466], [0.874, 4.324, 18.446], [2.508, 8.238, 23.156], [4.256, 6.948, 23.523], [2.462, 5.608, 18.094], [9.51, 2.989, 23.158], [8.215, 3.802, 15.97], [4.26, 5.573, 22.055], [7.761, 4.139, 23.586], [7.762, 6.947, 23.526], [4.261, 1.699, 23.532], [9.484, 7.008, 19.458], [2.509, 4.458, 21.767], [4.076, 8.378, 19.606], [5.844, 3.401, 17.683], [9.51, 4.453, 21.763], [6.01, 2.988, 23.159], [9.51, 8.238, 23.157], [7.707, 0.717, 19.912], [0.759, 6.947, 23.529], [4.261, 0.326, 22.06], [2.504, 6.984, 21.572], [4.226, 5.841, 19.942], [0.76, 1.698, 23.531], [0.907, 3.729, 15.717], [7.471, 4.682, 17.786], [0.83, 9.656, 18.213], [2.511, 1.736, 21.577], [4.283, 3.083, 19.704], [9.458, 1.714, 19.395], [2.509, 2.99, 23.16], [0.768, 0.518, 19.85], [7.823, 6.66, 16.618], [2.6, 1.763, 19.488], [6.011, 4.456, 21.767], [6.01, 6.982, 21.574], [4.228, 4.537, 18.311], [7.746, 5.787, 19.798], [0.922, 3.02, 19.88], [5.783, 5.879, 17.994], [7.761, 0.323, 22.058], [0.759, 5.575, 22.056], [0.729, 9.896, 15.985], [4.232, 9.561, 15.53], [7.76, 1.697, 23.528], [0.761, 0.326, 22.059], [9.674, 5.457, 17.897], [7.762, 5.573, 22.056], [9.513, 6.981, 21.574], [6.009, 8.238, 23.155], [2.511, 9.71, 21.768], [4.409, 9.883, 18.61], [2.569, 3.156, 15.996], [5.716, 8.7, 17.925], [8.1, 9.691, 15.794], [0.616, 1.754, 12.806], [7.882, 3.113, 19.112], [9.574, 0.088, 16.051], [7.608, 8.587, 17.278], [1.33, 9.85, 12.199], [3.292, 1.714, 15.514], [9.614, 0.274, 17.86], [5.43, 0.758, 17.806], [9.845, 3.086, 16.09], [0.024, 6.266, 15.139], [1.719, 5.466, 14.54], [7.834, 2.497, 14.656], [2.23, 8.172, 17.514], [0.727, 8.277, 19.687], [9.334, 1.627, 15.252], [9.589, 6.613, 16.481], [9.813, 8.044, 17.562]]}, "structure_after_r2SCAN": {"cell_angstrom": [10.5, 10.5, 29.0], "elements": "Si O Si O O O O O O Si O O O O Si Si O Si O Si O O O O Si O Si Si O O Si O O Si Si Si O O O Si O Si O O O Si Si Si Si O O O O O O O O O O O Si Si O O Si O O Si O O O O Hf O O O O O O O O O O O Hf Hf Hf O Hf O O O O O Hf Hf O O Hf O Hf O O O Hf O O O O Hf Hf O O Hf O O O O Hf Hf O O Hf Hf O O Hf O O Hf O O O Hf Hf O O O Hf O Hf O Hf O Al Al O O O O Al Sn O O O O Al O Sn Al O O O Al O", "tags": "111010101100101011100001100001100000100110101101111001101110001000011100111121222112111212221112212122221211222122212111211211122111122112212222111111111111111111111", "positions_angstrom": [[5.098, 9.598, 11.656], [-0.047, 0.822, 10.372], [2.346, 8.72, 11.596], [9.895, 1.526, 6.343], [5.879, 3.011, 12.482], [2.95, 8.216, 5.62], [3.76, 8.973, 12.407], [3.954, 6.67, 9.045], [8.363, 2.684, 12.908], [0.091, 0.387, 11.928], [7.539, 0.433, 5.574], [5.524, 9.154, 5.545], [1.579, 7.299, 11.812], [8.316, 4.594, 7.986], [7.938, 9.374, 11.661], [4.426, 3.384, 8.868], [3.317, 2.262, 12.686], [7.232, 4.539, 9.182], [1.616, 4.192, 12.827], [0.412, 2.685, 6.885], [1.203, 8.597, 7.532], [1.874, 0.763, 8.51], [1.94, 2.366, 6.469], [7.396, 5.997, 9.91], [8.221, 6.225, 11.3], [10.326, 4.081, 6.32], [7.068, 9.426, 6.016], [8.041, 10.284, 8.615], [0.317, 2.795, 8.514], [5.265, 8.72, 10.288], [1.808, 2.713, 12.239], [9.375, 7.399, 7.566], [2.1, 6.208, 7.115], [9.219, 7.242, 5.948], [4.06, 9.236, 6.275], [2.875, 1.327, 7.32], [6.658, 1.013, 14.663], [3.12, 4.274, 8.54], [8.546, 5.795, 5.623], [7.356, 3.57, 12.035], [6.512, 9.517, 12.444], [1.636, 7.568, 6.342], [8.19, 7.786, 11.697], [5.764, 4.244, 8.515], [7.52, 3.459, 10.393], [4.659, 2.225, 11.776], [8.265, 1.59, 6.451], [4.085, 8.274, 9.272], [0.566, 6.735, 10.655], [4.456, 3.031, 10.412], [7.746, 10.022, 10.174], [0.289, 7.352, 5.415], [3.415, 0.221, 6.276], [9.815, 5.873, 11.186], [2.736, 8.823, 10.018], [9.588, 9.929, 8.279], [7.563, 5.173, 12.356], [4.886, 0.671, 11.378], [9.181, 10.184, 12.367], [7.849, 1.303, 8.03], [10.303, 8.498, 8.329], [2.657, 5.803, 8.589], [1.434, 5.872, 9.627], [7.112, 9.356, 7.648], [8.732, 4.411, 6.442], [4.313, 8.902, 7.826], [8.168, 8.371, 5.414], [0.986, 1.726, 9.509], [1.785, 2.594, 10.618], [10.47, 8.044, 9.871], [4.19, 2.051, 7.966], [7.878, 3.098, 5.949], [6.311, 1.221, 19.183], [3.608, 3.924, 15.558], [0.918, 4.992, 19.765], [2.935, -0.644, 17.983], [0.971, 3.354, 23.397], [2.77, 2.308, 17.628], [4.472, 3.355, 23.397], [0.972, 8.604, 23.397], [9.724, 0.945, 21.388], [4.586, -0.217, 19.812], [10.332, 2.072, 17.571], [7.972, 8.602, 23.396], [5.272, 0.181, 15.677], [2.749, 8.202, 15.532], [6.097, 6.491, 19.292], [4.473, 8.603, 23.397], [2.669, 6.393, 19.241], [6.223, 8.92, 21.577], [6.221, 0.947, 21.388], [9.723, 8.92, 21.576], [8.024, 7.47, 19.134], [2.924, 6.677, 14.414], [1.088, 3.558, 18.276], [2.721, 7.453, 22.968], [4.469, 6.163, 23.335], [2.655, 4.857, 17.913], [9.723, 2.203, 22.97], [8.484, 3.151, 15.786], [4.473, 4.788, 21.867], [7.974, 3.354, 23.398], [7.975, 6.161, 23.338], [4.474, 0.913, 23.344], [9.704, 6.248, 19.295], [2.722, 3.672, 21.579], [4.288, 7.614, 19.41], [6.08, 2.65, 17.477], [9.723, 3.667, 21.575], [6.223, 2.203, 22.971], [9.723, 7.452, 22.968], [7.924, -0.04, 19.727], [0.972, 6.161, 23.341], [4.474, -0.459, 21.872], [2.717, 6.199, 21.384], [4.439, 5.065, 19.739], [0.973, 0.912, 23.343], [1.171, 3.042, 15.555], [7.691, 3.954, 17.612], [1.016, 8.901, 18.044], [2.724, 0.95, 21.389], [4.493, 2.318, 19.477], [9.666, 0.968, 19.206], [2.722, 2.205, 22.972], [0.971, -0.255, 19.66], [8.046, 5.97, 16.47], [2.817, 0.995, 19.297], [6.224, 3.67, 21.579], [6.223, 6.196, 21.385], [4.441, 3.786, 18.06], [7.963, 5.012, 19.61], [1.127, 2.245, 19.702], [5.996, 5.133, 17.8], [7.974, -0.462, 21.87], [0.972, 4.79, 21.868], [0.944, 9.226, 15.822], [4.578, 8.861, 15.491], [7.972, 0.911, 23.339], [0.974, -0.46, 21.871], [9.894, 4.722, 17.725], [7.975, 4.787, 21.868], [9.726, 6.196, 21.386], [6.222, 7.453, 22.967], [2.724, 8.924, 21.58], [4.635, 9.127, 18.41], [2.802, 2.392, 15.827], [5.965, 7.968, 17.79], [8.308, 8.995, 15.63], [0.642, 1.678, 12.767], [8.095, 2.36, 18.932], [9.779, -0.588, 15.854], [7.852, 7.898, 17.139], [1.308, 9.835, 12.09], [3.565, 0.976, 15.323], [9.798, -0.459, 17.671], [5.68, 0.018, 17.636], [10.094, 2.395, 15.897], [0.405, 5.711, 15.119], [2.103, 4.911, 14.604], [8.065, 1.922, 14.436], [2.437, 7.443, 17.34], [0.946, 7.512, 19.522], [9.544, 0.963, 15.039], [9.804, 5.913, 16.35], [10.012, 7.34, 17.431]]}, "run_times": ["melt and quench of 2 cells with the learned potential PET-MAD, 64 runs (165 atoms): 2,051 to 6,573 s each on 4 vCPUs (AMD EPYC, Intel Xeon).", "r²SCAN relaxation, 127 runs (165 atoms): 98 to 1,062 s each on 16 vCPUs (AMD EPYC, Intel Xeon).", "HSE06 single point, 3 runs (165 atoms): 389 to 684 s each on 16 vCPUs (AMD EPYC)."]}